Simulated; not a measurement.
{"formula": "C7H5ClN2O2", "space_group": "P-1", "property": "effective masses", "method": {"name": "r²SCAN+rVV10 without spin–orbit coupling or phonons, as the bare bands' conductivity masses, averaged over each edge's carriers at 300 K", "program": "The DFT code and BoltzTraP2 26.3.1", "known_error": "We have no test on crystals of molecules or on bands as narrow as its electrons', whose masses depend strongly on the functional, and whose real carriers often hop as small polarons."}, "notes": ["A carrier's mass is the harmonic mean over directions.", "The distance to the next band is the least at one k-point, among the states within 0.1 eV of the edge.", "Values are capped at 50 mₑ. A heavier mass is only rough, and the interpolation's noise can make it far too light.", "Coordinates of k are in the reciprocal axes of the conventional cell.", "The remaining notes are on the crystal's structure and ground state.", "In a crystal of molecules, the gap in r²SCAN+rVV10 was typically 35 to 45% narrower than by G₀W₀ in our tests."], "structure": {"cell": {"a": 5.961, "b": 7.75, "c": 9.119, "alpha": 68.99, "beta": 73.66, "gamma": 86.26}, "sites": [["C", "2i", 0.088, 0.2248, 0.4144], ["C", "2i", 0.0854, 0.7364, 0.3459], ["C", "2i", 0.1057, 0.1869, 0.5735], ["C", "2i", 0.1181, 0.6747, 0.5974], ["C", "2i", 0.1393, 0.7369, 0.1859], ["C", "2i", 0.2356, 0.227, 0.1432], ["C", "2i", 0.2353, 0.5989, 0.7232], ["H", "2i", 0.0775, 0.1687, 0.1382], ["H", "2i", 0.1631, 0.623, 0.8384], ["H", "2i", 0.2406, 0.378, 0.0903], ["H", "2i", 0.3668, 0.5869, 0.4204], ["H", "2i", 0.3903, 0.1754, 0.0778], ["O", "2i", 0.2486, 0.1688, 0.3086], ["O", "2i", 0.4137, 0.5102, 0.7041], ["N", "2i", 0.1775, 0.7365, 0.0542], ["N", "2i", 0.2154, 0.653, 0.4499], ["Cl", "2i", 0.3195, 0.0697, 0.6533]], "relaxed_in": "r²SCAN+rVV10", "starting_structure": "a measured one from the Crystallography Open Database"}, "values": {"electron_mass_mₑ": 3.3, "electron_masses_by_direction_mₑ": {"at 13° from [1−10]": 1.8, "at 13° from [110]": 4.0, "at 13° from the normal to the ab plane": 10}, "electron_density_of_states_mass_mₑ": 3.4, "effective_density_of_conduction_states_at_300_K_per_cm3": 1.6e+20, "conduction_bottom_at": "zone-boundary point k = (0.5, 0, 0.5)", "distance_to_the_next_conduction_band_eV": 0.18, "hole_mass_mₑ": 2.4, "hole_masses_by_direction_mₑ": {"at 23° from a": 1.3, "at 19° from b": 2.1, "normal to the ab plane": "over 50"}, "hole_density_of_states_mass_mₑ": 3.9, "effective_density_of_valence_states_at_300_K_per_cm3": 1.9e+20, "valence_top_at": "zone-boundary point k = (0, 0, 0.5)", "distance_to_the_next_valence_band_eV": 0.43}, "ground_state": {"method": "r²SCAN+rVV10", "program": "dft", "energy_above_hull_meV_per_atom": 395, "magnetic_order": "none"}, "notes_on_the_results": {"notes": ["Holes, whose edge lies at the zone-boundary point k = (0, 0, 0.5): 1.29 mₑ at 23° from a, 2.09 at 19° from b and 670 normal to the ab plane, with a harmonic mean of 2.39. Their density-of-states mass, with all bands and valleys, is 3.91 mₑ. At the edge's own wavevector, the next band lies 0.67 eV lower. Among the states within 0.1 eV of the edge, that vertical distance falls to about 0.43 eV.", "The remaining notes are on the crystal's structure and ground state.", "Its volume ends 8% smaller than in the measured structure from which it began. The calculation leaves out thermal and zero-point expansion."]}, "run_times": {"this_property": ["r²SCAN+rVV10 single point with band energies, 5 runs (34 atoms, 36 k-points): from 9 s (bands at 86 k-points) to 22 s (bands at 320 k-points) on 16 vCPUs (AMD EPYC), summing to 82 s.", "BoltzTraP2, band interpolation and Boltzmann transport (34 atoms, 5 bands, 531 irreducible k-points): 7 s on 4 vCPUs (Intel Xeon).", "Together these used 22 vCPU-minutes."]}}